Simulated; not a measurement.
{"formula": "SnVF5", "space_group": "Immm", "property": "band gap and magnetic moments under pressure", "method": {"name": "r²SCAN+U (U = 1 eV on V), from cells of slightly less and more volume with the shape and atoms relaxed, at 0 K", "program": "dft", "known_error": "In our tests of r²SCAN on nine mostly stiff crystals without moments, the gap's dE/d ln V was on average 1.0 eV from the measured one and its dE/dP 7 meV per GPa, though a soft crystal's error per GPa can be many times that, and those tests say nothing of a magnet's slopes."}, "notes": ["The slopes leave out spin–orbit coupling, which can change them.", "The remaining notes are on the crystal's structure and ground state.", "In our tests on five chlorides and bromides, the gap in r²SCAN with a U was up to 1.5 eV too narrow. We have tested no fluoride, whose gap may be several eV too narrow.", "r²SCAN+U can choose the wrong magnetic order, or give one to a crystal that really has none."], "caution": "Some of these results are doubtful; see the notes after them.", "structure": {"cell": {"a": 4.002, "b": 6.743, "c": 8.415}, "sites": [["Sn", "2a", 0, 0, 0], ["V", "2c", 0.5, 0.5, 0], ["F", "2d", 0.5, 0, 0.5], ["F", "4h", 0, 0.2877, 0.5], ["F", "4i", 0, 0, 0.274]], "relaxed_in": "r²SCAN+U (U = 1 eV on V)", "starting_structure": "a calculated one from the Alexandria database"}, "values": {"gap_slope_with_pressure_meV_per_GPa": -5.0, "gap_slope_with_log_volume_eV": 0.36, "least_direct_gap_slope_with_log_volume_eV": 0.06, "log_moment_slope_with_log_volume": 0.05, "hydrostatic_bulk_modulus_GPa": 71.7}, "ground_state": {"method": "r²SCAN+U", "program": "dft", "energy_above_hull_meV_per_atom": 74, "band_gap_eV": 1.78, "band_gap_with_spin_orbit_eV": 1.78, "magnetic_order": "antiferromagnetic"}, "notes_on_the_results": {"notes": ["With 2% less and more volume (steps of 0.02 in ln V), and the shape and atoms relaxed, in the same magnetic order, the pressure changes by +1.50 and −1.37 GPa, which is a bulk modulus of 71.7 GPa. Each 1% of volume changes a by 0.16%, b by 0.58% and c by 0.25%.", "The r²SCAN+U gap changes by −9 meV when squeezed and by +5 meV when stretched, so dE/d ln V is 0.36 eV and dE/dP is −5.0 meV per GPa. The two sides differ, so that slope is rough.", "The least direct gap changes by −2 meV when squeezed and by 0 meV when stretched, so its dE/d ln V is 0.06 eV and its dE/dP is −0.8 meV per GPa. The two sides differ, so that slope is rough.", "The integral of the spin density's size, which is 0.30 μB per atom, changes by −0.10% when squeezed and by +0.10% when stretched, so d ln m/d ln V is 0.05.", "Its elastic constants didn't settle whether the structure is mechanically stable, and these results are for it with its symmetry kept.", "A slope of under 1 eV in the volume is within the method's error, so even its sign is unsure."]}, "run_times": {"this_property": ["r²SCAN+U relaxation in a fixed cell, 9 runs (14 atoms, 189 k-points, spin-polarised): from 17 s (2 steps) to 33 s (4 steps) on 16 vCPUs (AMD EPYC), summing to 3.3 min.", "r²SCAN+U single point with band energies, 3 runs (14 atoms, 189 k-points, spin-polarised): from 15 s (bands at 61 k-points) to 19 s (bands at 60 k-points) on 16 vCPUs (AMD EPYC), summing to 52 s.", "Together these used 67 vCPU-minutes."]}}